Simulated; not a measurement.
{"formula": "RbCu2TaSe4", "space_group": "Ama2", "property": "infrared spectrum", "method": {"name": "r²SCAN+rVV10, from the harmonic vibrations at Γ and the Born charges, with the response to a field in r²SCAN", "program": "dft", "known_error": "In our tests of r²SCAN on 200 measured infrared and Raman lines of 41 crystals, half of the frequencies were within 1.6% and nine in ten within 7%, soft ones worst, but no intensity was compared with a measurement."}, "notes": ["By symmetry, the optical modes are 9A2, seen in Raman spectra alone; and 13A1 + 9B1 + 14B2, seen in both Raman and infrared spectra.", "Only a few kinds of bond are examined in naming a mode's motion, so it may also stretch others.", "The lines are at their harmonic, transverse frequencies. Stability away from Γ wasn't calculated. Intensities are areas, averaged over directions and for a mole of the formula as it's written. A relative one has the largest as 100, and is null where symmetry forbids the line. Brackets give the direction of the field that is absorbed. Only the main shares of the kinetic energy are given.", "The values leave out spin–orbit coupling.", "The remaining notes are on the crystal's structure and ground state.", "r²SCAN+rVV10 puts Cu's and Ag's filled d levels too high, so such a compound's gap is typically 0.6 to 1.1 eV too narrow, and can close."], "caution": "Some of these results are doubtful; see the notes after them.", "structure": {"cell": {"a": 7.672, "b": 19.143, "c": 5.663}, "sites": [["Rb", "4b", 0.25, 0.1829, 0], ["Cu", "4a", 0, 0, 0.2634], ["Cu", "4b", 0.25, 0.3944, 0.247], ["Ta", "4b", 0.25, 0.392, 0.7472], ["Se", "4b", 0.25, 0.291, 0.4957], ["Se", "4b", 0.25, 0.4971, 0.4994], ["Se", "8c", 0.0067, 0.1062, 0.4959]], "relaxed_in": "r²SCAN+rVV10", "starting_structure": "a measured one from the Crystallography Open Database"}, "values": {"infrared_active_lines": 36, "strongest_line_cm-1": 290, "its_intensity_km_per_mol": 79.0, "total_intensity_km_per_mol": 394, "highest_polar_longitudinal_frequency_cm-1": 297, "lines": [{"frequency_cm-1": 37, "symmetry": "A2", "relative_intensity": null, "raman_active": true, "kinetic_energy": "Se 46%, Rb 36%"}, {"frequency_cm-1": 37, "symmetry": "B1 (∥ a)", "relative_intensity": 2, "raman_active": true, "kinetic_energy": "Se 73%, Cu 24%"}, {"frequency_cm-1": 47, "symmetry": "B1 (∥ a)", "relative_intensity": 33, "raman_active": true, "kinetic_energy": "Rb 86%"}, {"frequency_cm-1": 48, "symmetry": "B2 (∥ b)", "relative_intensity": 0, "raman_active": true, "kinetic_energy": "Se 49%, Ta 35%"}, {"frequency_cm-1": 53, "symmetry": "A2", "relative_intensity": null, "raman_active": true, "kinetic_energy": "Rb 56%, Se 37%"}, {"frequency_cm-1": 55, "symmetry": "A1 (∥ c)", "relative_intensity": 0, "raman_active": true, "kinetic_energy": "Rb 60%, Se 18%"}, {"frequency_cm-1": 62, "symmetry": "B2 (∥ b)", "relative_intensity": 6, "raman_active": true, "kinetic_energy": "Rb 91%"}, {"frequency_cm-1": 63, "symmetry": "A1 (∥ c)", "relative_intensity": 14, "raman_active": true, "kinetic_energy": "Rb 65%, Se 17%, Cu 16%"}, {"frequency_cm-1": 66, "symmetry": "B2 (∥ b)", "relative_intensity": 29, "raman_active": true, "kinetic_energy": "Rb 71%, Se 16%"}, {"frequency_cm-1": 66, "symmetry": "A2", "relative_intensity": null, "raman_active": true, "kinetic_energy": "Se 60%, Cu 33%"}, {"frequency_cm-1": 72, "symmetry": "B1 (∥ a)", "relative_intensity": 0, "raman_active": true, "kinetic_energy": "Se 58%, Cu 42%"}, {"frequency_cm-1": 75, "symmetry": "A1 (∥ c)", "relative_intensity": 2, "raman_active": true, "kinetic_energy": "Rb 41%, Se 27%, Cu 17%"}, {"frequency_cm-1": 76, "symmetry": "A2", "relative_intensity": null, "raman_active": true, "kinetic_energy": "Cu 47%, Se 40%"}, {"frequency_cm-1": 80, "symmetry": "B2 (∥ b)", "relative_intensity": 6, "raman_active": true, "kinetic_energy": "Cu 44%, Se 34%, Rb 21%"}, {"frequency_cm-1": 85, "symmetry": "A1 (∥ c)", "relative_intensity": 8, "raman_active": true, "kinetic_energy": "Se 40%, Cu 24%, Rb 19%"}, {"frequency_cm-1": 86, "symmetry": "B1 (∥ a)", "relative_intensity": 0, "raman_active": true, "kinetic_energy": "Se 80%"}, {"frequency_cm-1": 99, "symmetry": "A2", "relative_intensity": null, "raman_active": true, "kinetic_energy": "Se 66%, Ta 27%"}, {"frequency_cm-1": 112, "symmetry": "B2 (∥ b)", "relative_intensity": 3, "raman_active": true, "kinetic_energy": "Se 47%, Ta 35%, Cu 17%"}, {"frequency_cm-1": 117, "symmetry": "A1 (∥ c)", "relative_intensity": 0, "raman_active": true, "kinetic_energy": "Se 44%, Ta 31%, Cu 24%"}, {"frequency_cm-1": 121, "symmetry": "B1 (∥ a)", "relative_intensity": 2, "raman_active": true, "kinetic_energy": "Se 55%, Cu 23%, Ta 21%"}, {"frequency_cm-1": 135, "symmetry": "A1 (∥ c)", "relative_intensity": 0, "raman_active": true, "kinetic_energy": "Se 59%, Ta 23%, Cu 17%"}, {"frequency_cm-1": 139, "symmetry": "B2 (∥ b)", "relative_intensity": 0, "raman_active": true, "kinetic_energy": "Cu 46%, Se 46%"}, {"frequency_cm-1": 141, "symmetry": "B2 (∥ b)", "relative_intensity": 2, "raman_active": true, "kinetic_energy": "Cu 44%, Se 43%"}, {"frequency_cm-1": 147, "symmetry": "A2", "relative_intensity": null, "raman_active": true, "kinetic_energy": "Se 54%, Cu 36%", "motion": "stretches Cu–Se"}, {"frequency_cm-1": 152, "symmetry": "A1 (∥ c)", "relative_intensity": 0, "raman_active": true, "kinetic_energy": "Cu 59%, Se 38%", "motion": "stretches Cu–Se"}, {"frequency_cm-1": 156, "symmetry": "B2 (∥ b)", "relative_intensity": 0, "raman_active": true, "kinetic_energy": "Se 53%, Cu 40%", "motion": "stretches Cu–Se"}, {"frequency_cm-1": 160, "symmetry": "B1 (∥ a)", "relative_intensity": 0, "raman_active": true, "kinetic_energy": "Cu 65%, Se 31%", "motion": "stretches Cu–Se"}, {"frequency_cm-1": 168, "symmetry": "A1 (∥ c)", "relative_intensity": 3, "raman_active": true, "kinetic_energy": "Se 70%, Cu 28%", "motion": "stretches Cu–Se"}, {"frequency_cm-1": 171, "symmetry": "B2 (∥ b)", "relative_intensity": 1, "raman_active": true, "kinetic_energy": "Cu 49%, Se 47%", "motion": "stretches Cu–Se"}, {"frequency_cm-1": 180, "symmetry": "A2", "relative_intensity": null, "raman_active": true, "kinetic_energy": "Se 71%, Cu 29%", "motion": "stretches Cu–Se"}, {"frequency_cm-1": 181, "symmetry": "A1 (∥ c)", "relative_intensity": 10, "raman_active": true, "kinetic_energy": "Se 76%, Cu 23%", "motion": "stretches Cu–Se"}, {"frequency_cm-1": 182, "symmetry": "B1 (∥ a)", "relative_intensity": 0, "raman_active": true, "kinetic_energy": "Se 51%, Cu 49%", "motion": "stretches Cu–Se"}, {"frequency_cm-1": 187, "symmetry": "A2", "relative_intensity": null, "raman_active": true, "kinetic_energy": "Se 64%, Cu 35%", "motion": "stretches Cu–Se"}, {"frequency_cm-1": 189, "symmetry": "B2 (∥ b)", "relative_intensity": 2, "raman_active": true, "kinetic_energy": "Se 53%, Cu 46%", "motion": "stretches Cu–Se"}, {"frequency_cm-1": 193, "symmetry": "A1 (∥ c)", "relative_intensity": 10, "raman_active": true, "kinetic_energy": "Cu 52%, Se 48%", "motion": "stretches Cu–Se"}, {"frequency_cm-1": 193, "symmetry": "B1 (∥ a)", "relative_intensity": 6, "raman_active": true, "kinetic_energy": "Cu 59%, Se 41%", "motion": "stretches Cu–Se"}, {"frequency_cm-1": 194, "symmetry": "B2 (∥ b)", "relative_intensity": 0, "raman_active": true, "kinetic_energy": "Se 50%, Cu 50%", "motion": "stretches Cu–Se"}, {"frequency_cm-1": 253, "symmetry": "A1 (∥ c)", "relative_intensity": 0, "raman_active": true, "kinetic_energy": "Se 98%", "motion": "stretches Ta–Se"}, {"frequency_cm-1": 257, "symmetry": "B2 (∥ b)", "relative_intensity": 1, "raman_active": true, "kinetic_energy": "Se 92%", "motion": "stretches Ta–Se"}, {"frequency_cm-1": 280, "symmetry": "A1 (∥ c)", "relative_intensity": 73, "raman_active": true, "kinetic_energy": "Se 61%, Ta 33%", "motion": "stretches Ta–Se"}, {"frequency_cm-1": 280, "symmetry": "B2 (∥ b)", "relative_intensity": 49, "raman_active": true, "kinetic_energy": "Se 61%, Ta 33%", "motion": "stretches Ta–Se"}, {"frequency_cm-1": 282, "symmetry": "A2", "relative_intensity": null, "raman_active": true, "kinetic_energy": "Se 61%, Ta 35%", "motion": "stretches Ta–Se"}, {"frequency_cm-1": 285, "symmetry": "B1 (∥ a)", "relative_intensity": 86, "raman_active": true, "kinetic_energy": "Se 60%, Ta 34%", "motion": "stretches Ta–Se"}, {"frequency_cm-1": 290, "symmetry": "A1 (∥ c)", "relative_intensity": 100, "raman_active": true, "kinetic_energy": "Se 59%, Ta 37%", "motion": "stretches Ta–Se"}, {"frequency_cm-1": 292, "symmetry": "B2 (∥ b)", "relative_intensity": 48, "raman_active": true, "kinetic_energy": "Se 57%, Ta 38%", "motion": "stretches Ta–Se"}]}, "ground_state": {"method": "r²SCAN+rVV10", "program": "dft", "energy_above_hull_meV_per_atom": 0, "magnetic_order": "none"}, "notes_on_the_results": {"notes": ["The second strongest line, at 285 cm⁻¹, is 86% as strong as the strongest, so a small error could make them change places.", "The Born charges, as means over directions and each element's atoms, are 1.47 for Rb, 0.26 for Cu, 1.88 for Ta and −0.97 for Se. A line's dipole needn't follow from the mean Born charges, since their principal values run from 1.19 to 2.91 for Ta and from −2.68 to −0.21 for Se."]}, "run_times": {"this_property": ["r²SCAN+rVV10 finite-difference Γ-point phonons with their ground state (16 atoms, 48 k-points): 7.4 min on 4 vCPUs (AMD EPYC 9R45).", "r²SCAN DFPT permittivity and Born charges with their ground state (16 atoms, 48 k-points, further k-points of its own for the field's response): 2.4 min on 4 vCPUs (Intel Xeon 6975P-C).", "Together these used 39 vCPU-minutes."]}}